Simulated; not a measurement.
{"formula": "Rb3Y2ScS6", "space_group": "C2/m", "property": "band gap under pressure", "method": {"name": "r²SCAN+rVV10, from cells of slightly less and more volume with the shape and atoms relaxed, at 0 K", "program": "dft", "known_error": "In our tests of r²SCAN on nine mostly stiff crystals without moments, the gap's dE/d ln V was on average 1.0 eV from the measured one and its dE/dP 7 meV per GPa, though a soft crystal's error per GPa can be many times that."}, "notes": ["The remaining notes are on the crystal's structure and ground state.", "The gap in r²SCAN+rVV10 is typically 20 to 30% too narrow, by our tests."], "caution": "Some of these results are doubtful; see the notes after them.", "structure": {"cell": {"a": 6.886, "b": 11.926, "c": 7.933, "beta": 106.84}, "sites": [["Rb", "2a", 0, 0, 0], ["Rb", "4g", 0, 0.3309, 0], ["Y", "4h", 0, 0.1665, 0.5], ["Sc", "2d", 0, 0.5, 0.5], ["S", "4i", 0.2428, 0, 0.6914], ["S", "8j", 0.224, 0.3395, 0.6903]], "relaxed_in": "r²SCAN+rVV10", "starting_structure": "a calculated one from the Alexandria database"}, "values": {"gap_slope_with_pressure_meV_per_GPa": -34.7, "gap_slope_with_log_volume_eV": 1.75, "least_direct_gap_slope_with_log_volume_eV": 0.53, "hydrostatic_bulk_modulus_GPa": 50.4}, "ground_state": {"method": "r²SCAN+rVV10", "program": "dft", "energy_above_hull_meV_per_atom": 8, "band_gap_eV": 2.43, "magnetic_order": "none"}, "notes_on_the_results": {"notes": ["With 2% less and more volume (steps of 0.02 in ln V), and the shape and atoms relaxed, the pressure changes by +1.05 and −0.96 GPa, which is a bulk modulus of 50.4 GPa. Each 1% of volume changes a by 0.33%, b by 0.33% and c by 0.34%, and the angles too.", "The r²SCAN+rVV10 gap changes by −36 meV when squeezed and by +34 meV when stretched, so dE/d ln V is 1.75 eV and dE/dP is −34.7 meV per GPa.", "The least direct gap changes by −12 meV when squeezed and by +9 meV when stretched, so its dE/d ln V is 0.53 eV and its dE/dP is −10.6 meV per GPa.", "A slope of under 1 eV in the volume is within the method's error, so even its sign is unsure."]}, "run_times": {"this_property": ["r²SCAN+rVV10 relaxation in a fixed cell, 7 runs (12 atoms, 160 k-points): from 10 s to 37 s (both of those: 3 steps) on 16 vCPUs, summing to 2.4 min.", "r²SCAN+rVV10 single point with band energies, 3 runs (12 atoms): from 8 s (30 k-points, bands at 57 k-points) to 31 s (30 k-points, bands at 45 k-points) on 16 vCPUs (Intel Xeon), summing to 51 s.", "Together these used 52 vCPU-minutes."]}}